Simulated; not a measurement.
{"formula": "ScMg5In6", "space_group": "Immm", "property": "Bader charges", "method": {"name": "r²SCAN, with Bader's analysis of the density", "program": "our DFT code", "known_error": "In our tests on over 100 crystals, our DFT code's and VASP's mean charges of an element differed by 0.01 e in the median, and by about 0.3 e at most, in perchlorates, where our DFT code's match a calculation with all the electrons."}, "notes": ["Sites are numbered by element in the order of the structure's list, and are given only where an element's atoms differ by 0.05 e or more.", "A Bader charge is not an oxidation state: in a salt it's usually smaller, and in an alloy it also counts how the atoms share the space.", "Our own script averages the atoms' charges, and gives any maximum of the density on a bond between two like atoms of a non-metal or metalloid to those atoms.", "Electrons between the atoms, as in an electride, count as an atom's unless the density has a maximum there."], "values": {"mean_charges_e": {"Sc": 1.33, "Mg": 1.43, "In": -1.42}, "charges_of_unlike_sites_e": {"Mg1": 1.47, "Mg2": 1.41, "Mg3": 1.43, "In1": -1.36, "In2": -1.44}, "mean_basin_volumes_Å3": {"Sc": 13.8, "Mg": 8.0, "In": 35.9}}, "structure": {"cell": {"a": 4.527, "b": 8.692, "c": 13.672}, "sites": [["Sc", "2a", 0, 0, 0], ["Mg", "2d", 0.5, 0, 0.5], ["Mg", "4i", 0, 0, 0.3346], ["Mg", "4j", 0.5, 0, 0.1702], ["In", "4h", 0, 0.2541, 0.5], ["In", "8l", 0, 0.2471, 0.1671]], "relaxed_in": "r²SCAN", "starting_structure": "a calculated one from the Alexandria database"}, "ground_state": {"method": "r²SCAN", "program": "our DFT code", "energy_above_hull_meV_per_atom": 21, "magnetic_order": "none"}, "run_times": {"this_property": ["Our DFT code, r²SCAN single point with Bader charges (12 atoms, 324 k-points): 31 s on 4 vCPUs (AMD EPYC)."]}}